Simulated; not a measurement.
{"formula": "ZrS3", "space_group": "P2_1/m", "property": "the optical frequencies, with the atoms that move in each", "method": {"name": "lattice dynamics at Γ, starting from the crystal as relaxed in r²SCANh", "program": "our DFT code", "run_in": "r²SCANh", "as_run": ["Our DFT code calculated the vibrations at Γ by perturbation theory in r²SCANh, for the relaxed crystal. The force constants come from a coarser k-mesh than usual, and are corrected by the change that r²SCAN shows between the two."], "in_general": "The harmonic frequencies at the zone centre of the primitive cell are calculated in the ground state's own method and magnetic order, for a metal or an insulator. They leave out the longitudinal shift, anharmonicity and the rest of the zone, so they can't show that a crystal is stable. Against 15 or more crystals' measurements, r²SCAN's and HSE06's highest frequency was typically 2 or 3% off, more if soft. Our DFT code gives the force constants, or VASP the forces on displaced atoms, from which our own scripts take them. The scripts impose the crystal's symmetry and the acoustic sum rule, and find the modes."}, "notes": ["Our DFT code calculated the vibrations at Γ by perturbation theory in r²SCANh, for the relaxed crystal. The force constants come from a coarser k-mesh than usual, and are corrected by the change that r²SCAN shows between the two."], "structure": {"cell": {"a": 5.183, "b": 3.644, "c": 9.247, "beta": 97.52}, "sites": [["Zr", "2e", 0.2149, 0.25, 0.3495], ["S", "2e", 0.024, 0.25, 0.8211], ["S", "2e", 0.6267, 0.25, 0.8215], ["S", "2e", 0.7377, 0.25, 0.4474]], "relaxed_in": "r²SCANh", "starting_structure": "a calculated one from the Materials Project"}, "values": {"lowest_optical_vibration_at_Γ_in_cm⁻¹": 79, "highest_vibration_at_Γ_without_the_longitudinal_shift_in_cm⁻¹": 555}, "notes_on_the_results": {"notes": ["Optical vibrations at Γ in cm⁻¹, each with the element that has the largest share of its kinetic energy: 79 (74% S), 95 (54% Zr), 99 (90% S), 117 (56% S), 138 (100% S), 143 (100% S), 144 (51% S), 219 (97% S), 231 (99% S), 236 (58% S), 237 (95% S), 244 (51% S), 276 (76% S), 280 (78% S), 286 (74% S), 294 (60% S), 315 (94% S), 320 (76% S), 354 (71% S), 551 (99% S), 555 (99% S). In a polar crystal these are the transverse frequencies.", "Each element's frequency in cm⁻¹, if one of its atoms moved in every primitive cell, all in step, with the other atoms held, as a root mean square over sites and directions: Zr 201 and S 278. That leaves out the forces between an atom and its own copies, the nearest 3.6 Å away, so an atom that moved alone could be far faster. The root mean square of all the frequencies at Γ, with the three acoustic ones as zero, is 261 cm⁻¹."]}, "run_times": {"this_calculation": ["Our DFT code, r²SCANh DFPT Γ-point phonons with their ground state (8 atoms, 50 k-points): 8.4 min on 16 vCPUs (AMD EPYC).", "Our DFT code, r²SCAN DFPT Γ-point phonons with their ground state, 2 runs (8 atoms): 9 s (50 k-points) and 10 s (96 k-points) on 16 vCPUs (AMD EPYC).", "Together these used 2.3 vCPU-hours."]}}